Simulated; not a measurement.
{"formula": "CaLaAl3O7", "space_group": "Cmm2", "property": "relaxed structure and formation energy", "method": {"name": "r²SCAN", "program": "dft", "known_error": "On oxides and halides in our tests, it missed measured formation enthalpies by 0.07 eV per atom and volumes by 1% on average. Its competing phases and elements may have used any of our builds. Put on one zero, their energies agreed within 0.13 meV per atom in nine of ten, but about one magnetic run in fifty ended in another state."}, "notes": ["A learned potential took the relaxation's first steps, and DFT finished it. No distortion of lower symmetry was looked for, except any that an order of spins or orbitals brings, so the crystal may be unstable against one.", "The hull is built from a list of measured and predicted phases of these elements, in the same method. Most of those were relaxed by a learned potential and then loosely by DFT, which in a few left the potential's cell as it was.", "A label such as Al1 counts that element's sites, in the structure's order.", "The formation energy is relative to fcc Ca, double hcp La, fcc Al and O₂ molecules.", "The relaxed crystal is itself among the listed phases, one from the Materials Project.", "The gap in r²SCAN is typically 20 to 30% too narrow, by our tests."], "values": {"formation_energy_eV_per_atom": -3.435, "energy_above_hull_meV_per_atom": 13, "cohesive_energy_eV_per_atom": 6.49, "band_gap_eV": 5.06, "gap_is_direct": false, "least_direct_gap_eV": 5.21, "density_g_per_cm3": 3.94, "volume_Å3_per_atom": 13.06, "magnetic_order": "none", "dimensions_of_bonding": 3, "is_polar": true, "nearest_neighbours_Å": {"Al–O": 1.73, "Ca–O": 2.42, "La–O": 2.43}, "neighbours": {"Ca": "8 O (6 at 2.42 to 2.53 and 2 at 2.96 Å)", "La": "8 O at 2.43 to 2.84 Å", "Al1, Al2 and Al3": "4 O at 1.73 to 1.76 Å [AlO₄ tetrahedron, angles 100 to 119°]", "O1": "2 Al at 1.74 Å (128° apart) and 2 Ca at 2.42 Å", "O2": "2 Al at 1.75 Å (133° apart) and 2 La at 2.51 Å", "O3": "1 Al at 1.74 Å, 1 Ca at 2.45 Å and 2 La at 2.60 Å", "O4": "1 Al at 1.73 Å, 1 La at 2.43 Å and 2 Ca at 2.53 Å", "O5": "2 Al at 1.75 and 1.76 Å (117° apart), 1 La at 2.47 Å and 1 Ca at 2.96 Å", "O6": "2 Al at 1.76 Å (118° apart), 1 Ca at 2.46 Å and 1 La at 2.84 Å"}, "shortest_distances_of_other_pairs_Å": {"Al–Al": 3.0, "Ca–Al": 3.11, "La–Al": 3.2, "Ca–Ca": 3.46, "La–La": 3.68}, "lowest_mixture_of_other_formulas": [{"formula": "CaAl2O4", "space_group": "P2_1/m", "share_of_atoms": 0.583, "formation_energy_eV_per_atom": -3.327, "structure_is_from": "the Materials Project"}, {"formula": "LaAlO3", "space_group": "R-3c", "share_of_atoms": 0.417, "formation_energy_eV_per_atom": -3.617, "structure_is_from": "the Materials Project"}], "energy_above_that_mixture_meV_per_atom": 13}, "structure": {"cell": {"a": 10.894, "b": 11.169, "c": 5.151}, "sites": [["Ca", "4d", 0.1588, 0, 0], ["La", "4e", 0, 0.3353, 0.0237], ["Al", "4c", 0.25, 0.25, 0.5251], ["Al", "4d", 0.3523, 0, 0.5559], ["Al", "4e", 0, 0.1396, 0.4767], ["O", "2a", 0, 0, 0.3288], ["O", "2b", 0, 0.5, 0.6917], ["O", "4d", 0.3586, 0, 0.2191], ["O", "4e", 0, 0.1406, 0.813], ["O", "8f", 0.1238, 0.2151, 0.3284], ["O", "8f", 0.2126, 0.3755, 0.7154]], "relaxed_in": "r²SCAN", "before_relaxation": {"source": "a calculated one from the Alexandria database", "space_group": "Cmm2", "cell": {"a": 11.005, "b": 11.238, "c": 5.196}, "sites": [["Ca", "4d", 0.159, 0, 0], ["La", "4e", 0, 0.3352, 0.027], ["Al", "4c", 0.25, 0.25, 0.5261], ["Al", "4d", 0.3531, 0, 0.5576], ["Al", "4e", 0, 0.1403, 0.4792], ["O", "2a", 0, 0, 0.3314], ["O", "2b", 0, 0.5, 0.6976], ["O", "4d", 0.3599, 0, 0.2205], ["O", "4e", 0, 0.1421, 0.8157], ["O", "8f", 0.1233, 0.2163, 0.3295], ["O", "8f", 0.2131, 0.3757, 0.7165]]}}, "notes_on_the_results": {"notes": ["Through its 8 O, Ca shares a face with 1 Ca, edges with 4 La and 3 Al, and corners with 7 Al. Through its 8 O, La shares a face with 1 La, edges with 4 Ca and 3 Al, and corners with 7 Al. Through its 4 O, Al1 shares corners with 4 Ca, 4 La and 4 Al (Al–O–Al 117 to 118°). Through its 4 O, Al2 shares edges with 1 Ca and 2 La, and corners with 1 Ca, 2 La and 3 Al (Al–O–Al 118 to 133°). Through its 4 O, Al3 shares edges with 2 Ca and 1 La, and corners with 2 Ca, 1 La and 3 Al (Al–O–Al 117 to 128°).", "Another structure of this formula, one from the Materials Project in space group P2_1, lies 2 meV per atom below the crystal, which counts as a tie, and has nearly the same volume.", "No moments survive from a start with parallel spins.", "The band gap is indirect, from the zone-boundary point k = (0, 1, 0.5) to Γ. The least direct gap lies at Γ. Here k is in the reciprocal axes of the conventional cell."]}, "run_times": {"relaxation_and_ground_state": ["The learned potential PET-MAD, first guess at the structure, which DFT may not use (24 atoms): 13 s on 4 vCPUs (AMD EPYC).", "r²SCAN single point (24 atoms, 32 k-points, spin-polarised): 28 s on 4 vCPUs (AMD EPYC).", "r²SCAN single point (24 atoms, 128 k-points): 12 s on 16 vCPUs (AMD EPYC).", "r²SCAN relaxation (24 atoms, 32 k-points, 5 steps): 11 s on 16 vCPUs (AMD EPYC).", "r²SCAN single point with band energies, 2 runs (24 atoms, 32 k-points): 14 s (bands at 27 k-points) and 18 s (bands at 53 k-points) on 16 vCPUs (AMD EPYC).", "Together these used 17 vCPU-minutes."]}}